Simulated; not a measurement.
{"formula": "ZrB2", "space_group": "P6/mmm", "property": "barrier to an atom's migration", "of": {"atom": "B", "mechanism": "vacancy", "path": "the easiest"}, "method": {"name": "r²SCAN in a supercell, on paths from nudged elastic bands in the learned potential PET-MAD", "program": "The DFT code, with UPET 0.3.1 and ASE 3.30 for the paths"}, "notes": ["The barrier is the least energy, above the lowest form of one isolated vacancy, at which the hops that were found join into an endless path. The energy to make the vacancy, its binding to other defects, and zero-point motion are left out.", "The supercell has 54 atoms and repeats every 9.0 Å, with the crystal's lattice held. The vacancy is neutral, since the crystal is a metal.", "The potential's own values, the neighbours at the saddle and the size corrections come from structures that the learned potential PET-MAD relaxed and DFT didn't. The potential was trained on r²SCAN.", "Each energy has its own size correction, for the strain between the defect and its periodic copies, which the potential finds in a cell of 324 atoms.", "Fixed settings of the search for hops, unless a run says otherwise: BFGS relaxes the defect's forms to 0.015 eV/Å or for 150 steps, whichever comes first. A band starts with 5 to 9 images between its ends, and has springs of 1 eV/Å² and the improved tangent. FIRE moves it to 0.3 eV/Å or for 25 steps, and then, with its top image climbing and looser limits for the others, to 0.04 eV/Å or for 80 steps. A band that passes a resting place is split there. A top image that hasn't settled is then moved on its own, by BFGS. A hop is given up if its ends relax to other places, if over 0.12 eV/Å is left on its top image, or if an atom jumps over 2.2 Å between images. In a larger cell BFGS relaxes each form and saddle to 0.01 eV/Å or for 110 steps, with a saddle kept from moving along its band. Any band still running 120 minutes into the search is stopped, and so is any relaxation at 180 minutes.", "Fixed settings of DFT's correction of a hop: it takes up to 10 quasi-Newton steps, which start from the potential's force constants and move no atom over 0.2 Å. They end once the next is predicted to change the energy by under 0.02 eV, or 0.06 after the last that is allowed, and that change is added. A saddle whose first forces reach 0.15 eV/Å (rms) is also tested by a step off it."], "caution": "Some of these results are doubtful; see the notes after them.", "values": {"barrier_eV": 2.0, "path_crosses_the_crystal": "in the ab plane", "hops_calculated_in_DFT": [{"between": "two B sites", "length_Å": 1.83, "direction": "along ⟨1 −1 0⟩", "saddle_above_the_lowest_form_eV": 2.0}], "neighbours_of_the_moving_atom": {"at_the_limiting_saddle": "4 Zr at 2.41 Å and 4 B at 2.47 Å", "nearest_other_atom_there": "Zr at 3.24 Å", "nearest_Zr_there_had_they_not_moved": "2.38 Å", "nearest_Zr_when_it_is_on_its_lattice_site": "6 at 2.55 Å"}, "size_correction_in_the_barrier_eV": 0.01, "by_the_learned_potential_alone": {"barrier_eV": 2.44, "energies_along_the_limiting_hop_without_size_correction_eV": [0.0, 0.55, 1.78, 2.43, 1.87, 0.6, 0.0], "limiting_hop_bows_by_Å": 0.0}}, "structure": {"cell": {"a": 3.168, "c": 3.551}, "sites": [["Zr", "1a", 0, 0, 0], ["B", "2d", "1/3", "2/3", 0.5]], "relaxed_in": "r²SCAN", "starting_structure": "a measured one from the Crystallography Open Database"}, "ground_state": {"method": "r²SCAN", "program": "dft", "energy_above_hull_meV_per_atom": 0, "magnetic_order": "none"}, "notes_on_the_results": {"notes": ["For the saddle, DFT's energy is that of a structure which the potential relaxed and DFT didn't, since DFT's forces on it were already small.", "On the potential's vacancy and saddle, r²SCAN found forces of 0.11 eV/Å (rms). Relaxing the vacancy in r²SCAN moved atoms by up to 0.02 Å. That took 1 step for the vacancy.", "No barrier is given for all three directions, since the search in the learned potential found no path in all three directions among the hops of up to 6.3 Å that it screened. It dropped 5 of those, for lying over about 5 eV halfway or for sliding to another resting place. Longer hops weren't tried.", "In the supercell the potential has 2.43 eV for the saddle that limits its own easiest path, and on the same structures, with no atom moved, a second potential, PET-OMat, has 2.16 eV.", "The search follows a limited number of forms and hops, and can miss a lower path. Of 6 candidate hops, 1 was followed to a saddle."]}, "run_times": {"this_property": ["The learned potential PET-MAD, relaxations and nudged elastic bands for a vacancy's hops (53 atoms, at least 1 path, minima and saddles relaxed again with 323 atoms): 1.7 min on 16 vCPUs (Intel Xeon).", "The learned potential PET-MAD, finite-difference Hessian to precondition DFT's steps, 2 runs (53 atoms): 34 to 37 s each on 4 vCPUs (AMD EPYC).", "r²SCAN single point, 3 runs (53 atoms, 98 k-points): 17 to 23 s each on 16 vCPUs (AMD EPYC), summing to 62 s.", "Together these used 48 vCPU-minutes."]}}